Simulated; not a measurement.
{"title": "First ligand exchange, on hydroxylated wurtzite ZnO(0001), with 5.6 bridging OH per nm²: SnMe(NMe₂)₃ binds at O–H and loses NMe₂ as HNMe₂", "sort": "first ligand exchange", "process": "Steps of this sort occur in a precursor's half-cycle of atomic layer deposition. These molecules and this surface are one of many combinations that were calculated for comparison, and need not be a working process.", "equation": "O–H* + SnMe(NMe₂)₃ → O–SnMe(NMe₂)₂* + HNMe₂", "notation": "A star marks what is bound to the surface. Me is methyl and NMe₂ is dimethylamido.", "surface": "hydroxylated wurtzite ZnO(0001), with 5.6 bridging OH per nm²", "molecules": ["SnMe(NMe₂)₃, tris(dimethylamido)(methyl)tin", "HNMe₂, dimethylamine"], "series": [{"series": "on several surfaces: SnMe(NMe₂)₃ binds at X–H and loses NMe₂ as HNMe₂", "what_changes": "the surface", "here": "hydroxylated wurtzite ZnO(0001), with 5.6 bridging OH per nm²"}, {"series": "on hydroxylated wurtzite ZnO(0001), with 5.6 bridging OH per nm²: a precursor of Sn binds at O–H and loses NMe₂ as HNMe₂", "what_changes": "the rest of the precursor", "here": "SnMe(NMe₂)₃"}], "method": {"slab": "The slab was cut from the bulk crystal, with 4 bilayers, of which the lowest 2 are held. It has one OH for every two top Zn, at places that were sought with the learned potential PET-MAD and ranked in r²SCAN+rVV10. Its back has H on half of the O, which fills its bands. The cell has r²SCAN+rVV10's own lattice constants. The slab is undoped, so the field of the crystal's spontaneous polarisation isn't screened by carriers. For this record DFT relaxed all but the 54 held atoms of the slab's 114 (Zn₄₈H₁₂O₅₄), in a periodic cell of 11.17 by 11.17 Å at 120° (1.08 nm²) that is 30 Å high.", "dft": "Plane-wave PAW DFT in our DFT code, with a cutoff of 540 eV (around which the plane waves fade out), the Γ point alone, Gaussian smearing of 0.01 eV and a dipole correction. Each gas is one molecule in a box, at the same cutoff. Structures were converged on r²SCAN+rVV10's own forces, to 0.03 eV/Å unless a doubt says otherwise, by our optimiser, in which a learned potential only chooses the next point. Each energy is then a single point with a search for lower electronic states, magnetic ones included. The values in HSE06-D3(BJ), rev-vdW-DF2 and RPBE are such single points on r²SCAN+rVV10's structures, and not those methods' own minima or saddles. RPBE has no dispersion term, so can put a state that dispersion binds, as it does a large adsorbed molecule, far too high.", "search": "Paths were searched with the potential PET-MAD (PET-MAD-S 1.6, learned from r²SCAN without spin), with D3(BJ) added. From 16 choices of reacting atoms it relaxed 215 poses with the bonds half made, tried to climb from 32 of them to saddles, and drove the bonds from 20 other starts, and found 46 paths, repeats included. The choices were of these sorts: at an OH bonded to three Zn, with that group's own hydrogen; at an OH bonded to three Zn, with the proton of a neighbour, an OH bonded to three Zn; at an O atom bonded to four Zn, with the proton of a neighbour, an OH bonded to three Zn; at an OH bonded to three Zn, with that group's own hydrogen, from a start that also touches an O atom bonded to four Zn; at an OH bonded to three Zn, with that group's own hydrogen, from a start that also touches an OH bonded to three Zn. A second learned potential made 190 further searches for saddles and relaxed 200 poses of the adsorbed gas. The path that is given began as the second potential's proposal. 7 of the lowest paths were then tried in DFT. The record gives one that runs downhill from the gas if there is one, and otherwise the lowest, preferring those without side reactions. Each saddle has a negative curvature in DFT, and was followed down on both sides. A lower path, or another reaction altogether, may exist. Any barrier between the gas and the path's start wasn't searched for in DFT.", "zero_point_terms": "They are harmonic, from the vibrations of 16 atoms at and around the reacting bonds, with all the others held. Each is for r²SCAN+rVV10's own states, and needn't suit a method whose value is between others. None is given for a value whose free molecule isn't wholly among those atoms.", "warnings": "The optimiser's points go through the program's interface for dynamics, which can warn of a trajectory's energy whenever the search jumps to an unrelated structure. A real change of electronic state at a given structure shows against its single point, and is then listed as a doubt."}, "known_errors": ["This sort of step missed our check against measurements. Against 4 measured apparent activation energies, of silanes with silica's OH and of water with Al–CH₃, with zero-point terms added, r²SCAN+rVV10 was off by 0.27 eV on average (31% of their mean size), and too low in 2. On the same structures the error was 0.26 eV (30%) in HSE06-D3(BJ), 0.28 eV (33%) in rev-vdW-DF2, 0.48 eV (56%) in RPBE. Of 5 differences over 0.3 eV between those cases, r²SCAN+rVV10 had the right sign in 3, and was off by 0.45 eV (55%) on average. One reference was measured in supercritical CO₂, and one is our slope through two measured rates. No barrier of a metal precursor, or on a nitride, was checked. As a rough test of energies, one molecule's ligand exchanges in r²SCAN+rVV10 released this share of a whole cycle's measured heat, which includes the film's condensation: 72% for Al₂O₃.", "In 97 random steps of this kind, searched with one potential, a second search with twice the tries found a path more than 0.1 eV lower, or one with no barrier, in 16, where barriers averaged 0.9 eV. Three slower ones hadn't ended, and neither search can find a mechanism that wasn't among its routes.", "On our structures, mostly of non-metals, VASP's single points repeated 133 of r²SCAN+rVV10's barriers to 0.008 eV on average (1% of their mean size), and 159 reaction energies to 0.012 eV (1%). A finer k-mesh moved such values by under 0.01 eV on average (under 1%), and by 0.17 eV at most.", "Energies are electronic ones, extrapolated to no smearing, with no zero-point, thermal or entropy terms and no spin–orbit coupling. They hold for this slab and coverage, and the slab's size wasn't varied for this case."], "reacting_bonds": {"site_and_mechanism": "at an OH bonded to three Zn, with the proton of a neighbour, an OH bonded to three Zn", "bonds_to_form": ["H109–N121", "Sn115–O106"], "bonds_to_break": ["O103–H109"], "bonds_free_to_break_or_stay": ["Sn115–N121"]}, "outcome": "One saddle was found on the path. The path's largest rise is from the path's end to the products apart.", "values": [{"quantity": "barrier", "definition": "The energy of the saddle less that of the adsorbed complex. The path itself starts 0.04 eV above the latter, and no barrier between those two was calculated.", "eV": {"r²SCAN+rVV10": 0.28, "HSE06-D3(BJ)": 0.32, "rev-vdW-DF2": 0.28, "RPBE": 0.42}, "agreement": "The slab's 3 methods with dispersion span 0.04 eV, or 14% of r²SCAN+rVV10's value.", "zero_point_term_to_add_eV": {"r²SCAN+rVV10": -0.1}}, {"quantity": "saddle's energy from the gas", "definition": "The energy of the saddle less that of the reactants apart. It's negative where the saddle lies below the gas's level.", "eV": {"r²SCAN+rVV10": -1.8, "HSE06-D3(BJ)": -1.67, "rev-vdW-DF2": -1.34, "RPBE": 0.83}, "agreement": "The slab's 3 methods with dispersion agree on the sign, and span 0.46 eV, or 26% of r²SCAN+rVV10's value. RPBE, without dispersion, has the opposite sign to r²SCAN+rVV10."}, {"quantity": "reverse barrier", "definition": "The energy of the saddle less that of the path's end.", "eV": {"r²SCAN+rVV10": 0.5, "HSE06-D3(BJ)": 0.48, "rev-vdW-DF2": 0.48, "RPBE": 0.59}, "agreement": "The slab's 3 methods with dispersion span 0.02 eV, or 4% of r²SCAN+rVV10's value.", "zero_point_term_to_add_eV": {"r²SCAN+rVV10": -0.16}}, {"quantity": "largest rise", "definition": "Each method's own largest rise from one state to a later one, between the reactants and the products, among the states that it calculated. In r²SCAN+rVV10 it's from the path's end to the products apart.", "eV": {"r²SCAN+rVV10": 0.53, "HSE06-D3(BJ)": 0.41, "rev-vdW-DF2": 0.41, "RPBE": 0.83}, "agreement": "The slab's 3 methods with dispersion span 0.12 eV, or 23% of r²SCAN+rVV10's value."}, {"quantity": "adsorption energy", "definition": "The energy of the adsorbed complex less that of the reactants apart. It's negative where the gas binds, before it reacts. Only places near the reacting sites were searched.", "eV": {"r²SCAN+rVV10": -2.08, "HSE06-D3(BJ)": -1.99, "rev-vdW-DF2": -1.62, "RPBE": 0.4}, "agreement": "The slab's 3 methods with dispersion agree on the sign, and span 0.46 eV, or 22% of r²SCAN+rVV10's value. RPBE, without dispersion, has the opposite sign to r²SCAN+rVV10."}, {"quantity": "reaction energy", "definition": "The energy of the products apart less that of the reactants apart. It's negative where the step releases energy. The surface after was relaxed from this path's end, and may not be in its lowest form.", "eV": {"r²SCAN+rVV10": -1.78, "HSE06-D3(BJ)": -1.73, "rev-vdW-DF2": -1.41, "RPBE": -0.16}, "agreement": "The slab's 3 methods with dispersion agree on the sign, and span 0.37 eV, or 21% of r²SCAN+rVV10's value. RPBE, without dispersion, has the same sign as r²SCAN+rVV10."}, {"quantity": "reaction energy to the lowest product found", "definition": "The same equation's energy, to the lowest product found, which DFT relaxed from a like state that this or another case had reached on the same face. This case's series take this value. In it O103 is bonded to Zn97 and Sn115; O106 is bonded to H112, Zn102 and Sn115; Sn115 is bonded to O103, O106, C116, N139 and N130.", "eV": {"r²SCAN+rVV10": -2.02, "HSE06-D3(BJ)": -1.97, "rev-vdW-DF2": -1.63, "RPBE": -0.23}, "agreement": "The slab's 3 methods with dispersion agree on the sign, and span 0.39 eV, or 19% of r²SCAN+rVV10's value. RPBE, without dispersion, has the same sign as r²SCAN+rVV10."}, {"quantity": "reaction energy before anything leaves", "definition": "The energy of the path's end less that of the reactants apart.", "eV": {"r²SCAN+rVV10": -2.31, "HSE06-D3(BJ)": -2.14, "rev-vdW-DF2": -1.82, "RPBE": 0.24}, "agreement": "The slab's 3 methods with dispersion agree on the sign, and span 0.49 eV, or 21% of r²SCAN+rVV10's value. RPBE, without dispersion, has the opposite sign to r²SCAN+rVV10."}, {"quantity": "desorption energy of what leaves", "definition": "The energy of the products apart less that of the path's end. It includes the surface's relaxation afterwards, and no barrier to it was searched for.", "eV": {"r²SCAN+rVV10": 0.53, "HSE06-D3(BJ)": 0.41, "rev-vdW-DF2": 0.41, "RPBE": -0.4}, "agreement": "The slab's 3 methods with dispersion agree on the sign, and span 0.12 eV, or 23% of r²SCAN+rVV10's value. RPBE, without dispersion, has the opposite sign to r²SCAN+rVV10."}], "rate_constants": {"about": "log₁₀ of rates in s⁻¹ over one saddle at one site, by harmonic transition-state theory. Each takes its method's energies, and r²SCAN+rVV10's quantum vibrations of the atoms that the zero-point terms cover, with those under 50 cm⁻¹ raised to that. The spread is that of the methods with dispersion. It isn't the whole error, since tunnelling, other paths, anharmonic motion and the other atoms' entropy are left out. None is given where a barrier is too low for the theory, or from a molecule that the method binds by under 3kT. They haven't been checked against measurements, and aren't rates of growth or etching.", "tables": [{"of": "From the adsorbed complex over the saddle. The molecule can desorb instead, so this doesn't rank gases by how readily they react. Another stretch of the step rises by more than this barrier, so the whole step can be slower.", "rates": [{"celsius": 100, "log10_per_second": {"r²SCAN+rVV10": 10.2, "HSE06-D3(BJ)": 9.5, "rev-vdW-DF2": 10.2, "RPBE": null}, "spread_in_decades": 0.7}, {"celsius": 200, "log10_per_second": {"r²SCAN+rVV10": 10.7, "HSE06-D3(BJ)": 10.2, "rev-vdW-DF2": 10.7, "RPBE": null}, "spread_in_decades": 0.5}, {"celsius": 300, "log10_per_second": {"r²SCAN+rVV10": 11.0, "HSE06-D3(BJ)": 10.6, "rev-vdW-DF2": 11.0, "RPBE": null}, "spread_in_decades": 0.4}, {"celsius": 400, "log10_per_second": {"r²SCAN+rVV10": 11.3, "HSE06-D3(BJ)": 10.9, "rev-vdW-DF2": 11.3, "RPBE": null}, "spread_in_decades": 0.4}]}, {"of": "Backwards from the path's end over the saddle. The molecule can desorb instead, so this doesn't rank gases by how readily they react.", "rates": [{"celsius": 100, "log10_per_second": {"r²SCAN+rVV10": 8.0, "HSE06-D3(BJ)": 8.4, "rev-vdW-DF2": 8.4, "RPBE": null}, "spread_in_decades": 0.4}, {"celsius": 200, "log10_per_second": {"r²SCAN+rVV10": 9.1, "HSE06-D3(BJ)": 9.4, "rev-vdW-DF2": 9.3, "RPBE": null}, "spread_in_decades": 0.3}, {"celsius": 300, "log10_per_second": {"r²SCAN+rVV10": 9.8, "HSE06-D3(BJ)": 10.0, "rev-vdW-DF2": 10.0, "RPBE": null}, "spread_in_decades": 0.2}, {"celsius": 400, "log10_per_second": {"r²SCAN+rVV10": 10.3, "HSE06-D3(BJ)": 10.5, "rev-vdW-DF2": 10.5, "RPBE": null}, "spread_in_decades": 0.2}]}]}, "states": {"about": "All of these are r²SCAN+rVV10's, unless a key names another method. An atom's number is its place in the cell, and a bonded neighbour is any atom within about 1.3 times the sum of the covalent radii, which at a saddle can be a mere contact. Energies count from the surface before the step, with any arriving gas far away. An imaginary wavenumber is from DFT's curvature along a direction that the optimiser's model gave, so its size is a lower limit. Stiff vibrations are the harmonic ones above 1300 cm⁻¹, of the atoms around the reacting bonds alone. A slab's gap and edges are those of the whole thin slab at its k-points, surface states and underside included, so they aren't the material's own. Where a molecule has no bound empty level, its LUMO is a state of its box. The dipole is the whole cell's, and is positive where its positive end is on top.", "in_order": [{"state": "the surface before the step", "is": "a minimum", "lengths_Å": {"O103–H109": 0.96}, "stiff_vibrations_per_cm": [3829, 3830], "bonded_neighbours_Å": {"O103": "H109 0.96, Zn97 2.09, Zn92 2.20, Zn95 2.20", "O106": "H112 0.96, Zn102 2.09, Zn92 2.20, Zn94 2.21", "H109": "O103 0.96"}, "bader_charges_e": {"O103": -1.25, "O106": -1.25, "H109": 0.54}, "gap_eV": {"r²SCAN+rVV10": 1.57, "HSE06-D3(BJ)": 2.86}, "band_edges_from_the_vacuum_eV": {"r²SCAN+rVV10": {"highest_filled": -4.23, "lowest_empty": -2.67}, "HSE06-D3(BJ)": {"highest_filled": -4.99, "lowest_empty": -2.13}}, "dipole_e_Å": 0.35}, {"state": "the arriving gas", "is": "a molecule of SnC₇H₂₁N₃", "lengths_Å": {"Sn115–N121": 2.04}, "bonded_neighbours_Å": {"Sn115": "N139 2.03, N121 2.04, N130 2.04, C116 2.14", "N121": "C122 1.45, C120 1.45, Sn115 2.04"}, "bader_charges_e": {"Sn115": 2.01, "N121": -1.24}, "homo_lumo_gap_eV": {"r²SCAN+rVV10": 3.96, "HSE06-D3(BJ)": 4.55}}, {"state": "the adsorbed complex", "is": "a minimum off the path, the lowest that was found with the gas whole, which may lie at another site", "energy_eV": -2.08, "lengths_Å": {"Sn115–N121": 2.13, "N139–Zn92": 2.03, "Sn115–O106": 2.19}, "stiff_vibrations_per_cm": [3624, 3784], "bonded_neighbours_Å": {"Zn92": "O85 1.97, O80 2.07, O83 2.08, N139 2.03", "O106": "H112 0.97, Zn102 1.94, Sn115 2.19", "Sn115": "N130 2.09, N121 2.13, N139 2.28, C116 2.19, O106 2.19, O103 2.26", "N121": "C122 1.44, C120 1.45, Sn115 2.13", "N139": "C140 1.47, C138 1.47, Zn92 2.03, Sn115 2.28"}, "bader_charges_e": {"Zn92": 1.28, "O106": -1.29, "Sn115": 2.24, "N121": -1.19, "N139": -1.15, "sum over the atoms from the gas": 0.05}, "gap_eV": {"r²SCAN+rVV10": 0.11, "HSE06-D3(BJ)": 0.82}, "dipole_e_Å": -0.65, "other_bonds_since_the_reactants": "Zn92–N139 and O103–Sn115 formed, and Zn91–O105, Zn92–O103, Zn92–O106, Zn94–O106 and Zn95–O103 parted"}, {"state": "the path's start", "is": "a minimum", "energy_eV": -2.03, "lengths_Å": {"H109–N121": 2.46, "Sn115–O106": 2.22, "O103–H109": 0.96, "Sn115–N121": 2.11}, "other_bonds_since_the_reactants": "Zn92–N139 and O103–Sn115 formed, and Zn91–O105, Zn92–O103, Zn92–O106, Zn94–O106 and Zn95–O103 parted"}, {"state": "the saddle", "is": "a saddle", "energy_eV": -1.8, "lengths_Å": {"H109–N121": 1.36, "Sn115–O106": 2.17, "O103–H109": 1.16, "Sn115–N121": 2.33}, "angles_deg": {"O103–H109–N121": 149, "Sn115–N121–H109": 70, "N121–Sn115–O106": 164}, "imaginary_wavenumber_per_cm": 739, "stiff_vibrations_per_cm": [1444, 1650, 3585], "bonded_neighbours_Å": {"O103": "H109 1.16, Zn97 1.96, Sn115 2.22", "O106": "H112 0.97, Zn102 1.96, Sn115 2.17", "H109": "O103 1.16", "Sn115": "N130 2.10, N139 2.25, N121 2.33, O106 2.17, O103 2.22, C116 2.19", "N121": "C120 1.45, C122 1.45, Sn115 2.33"}, "bader_charges_e": {"O103": -1.3, "O106": -1.3, "H109": 0.56, "Sn115": 2.18, "N121": -1.2}, "gap_eV": {"r²SCAN+rVV10": 0.71, "HSE06-D3(BJ)": 1.78}, "dipole_e_Å": -0.37, "other_bonds_since_the_reactants": "Zn92–N139 formed, and Zn91–O105, Zn92–O106 and Zn94–O106 parted"}, {"state": "the path's end", "is": "a minimum", "energy_eV": -2.31, "lengths_Å": {"H109–N121": 1.02, "Sn115–O106": 2.14, "O103–H109": 2.11, "Sn115–N121": 2.59}, "stiff_vibrations_per_cm": [1462, 3406, 3620], "bonded_neighbours_Å": {"O103": "Zn97 1.96, Zn95 2.23, Sn115 2.07", "O106": "H112 0.97, Zn102 1.98, Sn115 2.14", "H109": "N121 1.02", "Sn115": "O103 2.07, O106 2.14, N130 2.12, N139 2.26, N121 2.59, C116 2.20", "N121": "H109 1.02, C122 1.46, C120 1.46, Sn115 2.59"}, "bader_charges_e": {"O103": -1.29, "O106": -1.29, "H109": 0.4, "Sn115": 2.19, "N121": -1.09}, "gap_eV": {"r²SCAN+rVV10": 0.88, "HSE06-D3(BJ)": 1.96}, "dipole_e_Å": -0.08, "other_bonds_since_the_reactants": "Zn92–N139 and O103–Sn115 formed, and Zn91–O105, Zn92–O106 and Zn94–O106 parted"}, {"state": "the surface after the step", "is": "a minimum", "lengths_Å": {"Sn115–O106": 2.14}, "stiff_vibrations_per_cm": [3576], "bonded_neighbours_Å": {"O103": "Zn97 1.98, Zn95 2.18, Sn115 2.00", "O106": "H112 0.97, Zn102 2.01, Sn115 2.14", "Sn115": "O103 2.00, O106 2.14, N130 2.10, N139 2.22, C116 2.18"}, "bader_charges_e": {"O103": -1.29, "O106": -1.28, "Sn115": 2.17}, "gap_eV": {"r²SCAN+rVV10": 0.94, "HSE06-D3(BJ)": 2.03}, "band_edges_from_the_vacuum_eV": {"r²SCAN+rVV10": {"highest_filled": -4.55, "lowest_empty": -3.62}, "HSE06-D3(BJ)": {"highest_filled": -5.18, "lowest_empty": -3.15}}, "dipole_e_Å": -0.26, "other_bonds_since_the_reactants": "Zn92–N139 and O103–Sn115 formed, and Zn91–O105, Zn92–O103, Zn92–O106 and Zn94–O106 parted"}, {"state": "the leaving gas", "is": "a molecule of C₂H₇N", "lengths_Å": {"H109–N121": 1.01}, "stiff_vibrations_per_cm": [1477, 3517], "bonded_neighbours_Å": {"H109": "N121 1.01", "N121": "H109 1.01, C122 1.45, C120 1.45"}, "bader_charges_e": {"H109": 0.34, "N121": -1.03}, "homo_lumo_gap_eV": {"r²SCAN+rVV10": 5.15, "HSE06-D3(BJ)": 5.6}}]}, "structures": {"about": "Positions in Å of the reacting groups and the atoms that hold them, with the vacuum along +z. The slab is periodic in its plane, so two bonded atoms may be printed a cell apart. The minima and saddles are r²SCAN+rVV10's.", "the path's start": "Zn92 0.77 8.04 15.73; Zn95 0.76 11.39 15.40; Zn97 -1.92 9.60 15.28; Zn102 -1.93 6.48 15.34; O103 -1.13 9.58 17.05; O106 -1.13 6.51 17.12; H109 -0.96 10.44 17.47; H112 -1.02 5.60 17.43; Sn115 -0.97 8.09 18.67; C116 -3.16 8.03 18.70; H117 -3.58 8.65 19.50; H118 -3.49 7.00 18.83; H119 -3.53 8.40 17.73; C120 0.32 9.83 20.94; N121 -0.58 9.82 19.82; C122 -1.58 10.85 19.94; H123 -0.21 9.90 21.91; H124 0.92 8.92 20.97; H125 1.01 10.70 20.91; H126 -2.30 10.79 19.11; H127 -1.13 11.86 19.92; H128 -2.16 10.79 20.88; C129 -0.47 5.30 19.96; N130 -0.50 6.73 20.22; C131 -1.35 6.97 21.36; H132 -1.47 4.88 19.70; H133 -0.13 4.76 20.85; H134 0.21 5.05 19.15; H135 -1.47 8.04 21.54; H136 -2.37 6.54 21.25; H137 -0.92 6.53 22.27; C138 1.89 9.26 18.10; N139 1.12 8.08 17.73; C140 1.90 6.91 18.14; H141 1.34 10.18 17.87; H142 2.14 9.28 19.16; H143 2.85 9.29 17.55; H144 1.43 5.99 17.77; H145 2.92 6.95 17.74; H146 1.97 6.83 19.23", "the saddle": "Zn92 0.81 8.06 15.67; Zn95 0.66 11.30 15.54; Zn97 -1.85 9.65 15.33; Zn102 -1.96 6.49 15.33; O103 -0.61 9.78 16.85; O106 -1.35 6.51 17.20; H109 -0.53 10.38 17.84; H112 -1.06 5.61 17.43; Sn115 -0.95 8.25 18.43; C116 -3.13 8.46 18.38; H117 -3.51 8.90 19.30; H118 -3.53 7.45 18.26; H119 -3.45 9.07 17.53; C120 0.35 10.90 20.13; N121 -0.66 10.44 19.19; C122 -1.89 11.19 19.41; H123 -0.01 10.85 21.17; H124 1.25 10.29 20.07; H125 0.63 11.94 19.94; H126 -2.60 11.01 18.59; H127 -1.69 12.27 19.45; H128 -2.39 10.92 20.35; C129 -0.88 5.87 20.30; N130 -0.59 7.30 20.27; C131 -1.29 7.94 21.36; H132 -1.96 5.64 20.20; H133 -0.56 5.45 21.26; H134 -0.35 5.34 19.51; H135 -1.15 9.02 21.33; H136 -2.38 7.75 21.37; H137 -0.90 7.59 22.33; C138 2.12 8.83 18.11; N139 1.14 7.84 17.68; C140 1.65 6.54 18.11; H141 1.79 9.84 17.86; H142 2.31 8.77 19.19; H143 3.09 8.65 17.61; H144 1.00 5.73 17.77; H145 2.65 6.36 17.69; H146 1.72 6.48 19.20", "the path's end": "Zn92 0.81 8.09 15.65; Zn95 0.62 11.25 15.62; Zn97 -1.82 9.63 15.36; Zn102 -1.97 6.50 15.32; O103 -0.52 9.76 16.82; O106 -1.45 6.63 17.23; H109 0.17 10.82 18.51; H112 -1.13 5.75 17.48; Sn115 -0.87 8.38 18.32; C116 -3.01 8.84 18.49; H117 -3.25 9.32 19.45; H118 -3.54 7.89 18.42; H119 -3.34 9.49 17.68; C120 0.74 10.88 20.49; N121 -0.23 10.63 19.43; C122 -1.40 11.50 19.56; H123 0.28 10.69 21.46; H124 1.60 10.22 20.39; H125 1.09 11.93 20.48; H126 -2.02 11.40 18.67; H127 -1.11 12.55 19.68; H128 -1.98 11.21 20.43; C129 -0.82 6.06 20.28; N130 -0.55 7.48 20.22; C131 -1.29 8.12 21.29; H132 -1.90 5.81 20.17; H133 -0.50 5.65 21.25; H134 -0.29 5.51 19.50; H135 -1.21 9.20 21.22; H136 -2.36 7.86 21.30; H137 -0.89 7.82 22.27; C138 2.22 8.76 18.09; N139 1.21 7.81 17.66; C140 1.67 6.49 18.08; H141 1.94 9.78 17.80; H142 2.38 8.72 19.18; H143 3.20 8.54 17.62; H144 0.98 5.71 17.76; H145 2.66 6.26 17.64; H146 1.77 6.43 19.17"}, "run_times": ["search for the step's paths with the learned potential PET-MAD and D3(BJ) (146 atoms): 5,934 s on 16 vCPUs (Intel Xeon).", "first guesses at the step's saddles with the learned potential PET-MAD and D3(BJ) (146 atoms): 803 s on 16 vCPUs (AMD EPYC).", "searches for saddles and their ends with a learned potential, and not DFT, 3 runs (146 atoms): 38 to 288 s each on one shared H100.", "turning groups about their bonds, with no energies: 3 s on 4 vCPUs (AMD EPYC).", "relaxations with a learned potential, and not DFT, 2 runs (136 to 146 atoms): 50 to 65 s each on one shared H100.", "checks of the proposed structures with the learned potential PET-MAD and D3(BJ), 2 runs (146 atoms): 60 to 639 s each on 8 vCPUs (AMD EPYC, Intel Xeon).", "r²SCAN+rVV10 relaxation in our DFT code, with the learned potential PET-MAD choosing the steps, 10 runs (114 to 146 atoms): 38 to 231 s each on 16 vCPUs (AMD EPYC, Intel Xeon).", "r²SCAN+rVV10 single point in our DFT code, with a search for lower electronic states, 13 runs (114 to 146 atoms): 62 to 190 s each on 16 vCPUs (AMD EPYC, Intel Xeon, Intel Xeon 6975P-C).", "r²SCAN+rVV10 relaxation of a molecule in our DFT code, with the learned potential PET-MAD choosing the steps (32 atoms): 41 s on 16 vCPUs (Intel Xeon).", "r²SCAN+rVV10 single point of a molecule in our DFT code, with a search for lower electronic states (32 atoms): 67 s on 16 vCPUs (Intel Xeon).", "r²SCAN+rVV10 search for saddles and their ends in our DFT code, with the learned potential PET-MAD choosing the steps (146 atoms): 4,461 s on 16 vCPUs (Intel Xeon).", "search for the lowest product with the learned potential PET-MAD and D3(BJ) (146 atoms): 998 s on 16 vCPUs (AMD EPYC).", "relaxations with the learned potential PET-MAD and D3(BJ) (136 atoms): 158 s on 16 vCPUs (Intel Xeon).", "r²SCAN+rVV10 relaxation of a molecule in our DFT code, with the learned potential PET-MAD choosing the steps, 2 runs (10 atoms): 25 to 26 s each on 8 vCPUs (AMD EPYC, Intel Xeon).", "r²SCAN+rVV10 single point of a molecule in our DFT code, with a search for lower electronic states, 2 runs (10 atoms): 23 to 25 s each on 8 vCPUs (AMD EPYC, Intel Xeon).", "rev-vdW-DF2 single point in our DFT code, with a search for lower electronic states, 2 runs (114 to 136 atoms): 60 to 64 s each on 16 vCPUs (AMD EPYC).", "RPBE single point in our DFT code, with a search for lower electronic states, 2 runs (114 to 136 atoms): 34 to 37 s each on 16 vCPUs (AMD EPYC).", "HSE06-D3(BJ) single point in our DFT code, with a search for lower electronic states (136 atoms): 18 s on one H100.", "ωB97M-V single point in our DFT code, with a search for lower electronic states (136 atoms): 28 s on one H100.", "rev-vdW-DF2 single point of a molecule in our DFT code, with a search for lower electronic states (32 atoms): 23 s on 16 vCPUs (AMD EPYC).", "RPBE single point of a molecule in our DFT code, with a search for lower electronic states (32 atoms): 79 s on 16 vCPUs (Intel Xeon).", "HSE06-D3(BJ) single point of a molecule in our DFT code, with a search for lower electronic states (32 atoms): 16 s on one H100.", "rev-vdW-DF2 single point of a molecule in our DFT code, with a search for lower electronic states (10 atoms): 20 s on 8 vCPUs (AMD EPYC).", "RPBE single point of a molecule in our DFT code, with a search for lower electronic states (10 atoms): 13 s on 8 vCPUs (AMD EPYC).", "HSE06-D3(BJ) single point of a molecule in our DFT code, with a search for lower electronic states (10 atoms): 24 s on 8 vCPUs (AMD EPYC).", "HSE06-D3(BJ) single point in our DFT code, with a search for lower electronic states (114 atoms): 17 s on one H200.", "rev-vdW-DF2 single points on 4 structures in our DFT code, with a search for lower electronic states (146 atoms): 562 s on 16 vCPUs (Intel Xeon).", "RPBE single points on 4 structures in our DFT code, with a search for lower electronic states (146 atoms): 326 s on 16 vCPUs (Intel Xeon).", "HSE06-D3(BJ) single points on 4 structures in our DFT code, with a search for lower electronic states (146 atoms): 64 s on one H100.", "r²SCAN+rVV10 force constants by finite differences in our DFT code, 6 runs (32 to 146 atoms): 415 to 2,050 s each on 16 vCPUs (AMD EPYC, Intel Xeon).", "r²SCAN+rVV10 force constants by finite differences in our DFT code (10 atoms): 73 s on 8 vCPUs (AMD EPYC)."]}